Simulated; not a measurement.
{"formula": "AgZnGaS3", "space_group": "Cm", "property": "effective masses", "method": {"name": "r²SCAN without spin–orbit coupling or phonons, as the bare bands' conductivity masses, averaged over each edge's carriers at 300 K", "program": "The DFT code and BoltzTraP2 26.3.1", "known_error": "In our tests against HSE06 with spin–orbit coupling, r²SCAN's mean masses were 8% off for the electrons of 12 semiconductors and 13% off for the holes of nine, which were mostly too light."}, "notes": ["A carrier's mass is the harmonic mean over directions.", "The distance to the next band is the least at one k-point, among the states within 0.1 eV of the edge.", "Coordinates of k are in the reciprocal axes of the conventional cell.", "The remaining notes are on the crystal's structure and ground state.", "r²SCAN puts Cu's and Ag's filled d levels too high, so such a compound's gap is typically 0.6 to 1.1 eV too narrow, and can close."], "structure": {"cell": {"a": 12.932, "b": 3.798, "c": 5.665, "beta": 115.84}, "sites": [["Ag", "2a", 0, 0, 0], ["Zn", "2a", 0.3327, 0, 0.3152], ["Ga", "2a", 0.6637, 0, 0.6639], ["S", "2a", 0.1777, 0, 0.4373], ["S", "2a", 0.4986, 0, 0.6977], ["S", "2a", 0.8182, 0, 0.0657]], "relaxed_in": "r²SCAN", "starting_structure": "a calculated one, made by putting other elements into a structure from the Materials Project or the Crystallography Open Database and relaxing it with the learned potential PET-OMat"}, "values": {"electron_mass_mₑ": 0.2, "electron_masses_by_direction_mₑ": {"along b": 0.18, "at 18° from a": 0.21, "at 18° from the normal to the ab plane": 0.23}, "electron_density_of_states_mass_mₑ": 0.2, "effective_density_of_conduction_states_at_300_K_per_cm3": 2.2e+18, "conduction_bottom_at": "Γ", "distance_to_the_next_conduction_band_eV": 1.61, "hole_mass_mₑ": 1.1, "hole_masses_by_direction_mₑ": {"along b": 0.42, "at 2° from c": 2.9, "at 2° from the normal to the bc plane": 9.8}, "hole_density_of_states_mass_mₑ": 2.3, "effective_density_of_valence_states_at_300_K_per_cm3": 8.8e+19, "valence_top_at": "zone-boundary point k = (1, 0, 0)", "distance_to_the_next_valence_band_eV": 0.49}, "ground_state": {"method": "r²SCAN", "program": "dft", "energy_above_hull_meV_per_atom": 22, "magnetic_order": "none"}, "run_times": {"this_property": ["r²SCAN single point with band energies, 3 runs (6 atoms, 64 k-points): from 11 s (bands at 121 k-points) to 19 s (bands at 265 k-points) on 4 vCPUs (AMD EPYC), summing to 47 s.", "r²SCAN single point with band energies, 2 runs (6 atoms, 64 k-points, bands at 320 k-points): 11 to 14 s each on 16 vCPUs (AMD EPYC).", "BoltzTraP2, band interpolation and Boltzmann transport (6 atoms, 2 bands, 613 irreducible k-points): 5 s on 4 vCPUs (AMD EPYC).", "Together these used 10 vCPU-minutes."]}}